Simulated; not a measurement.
{"formula": "LiAg2IBr6", "space_group": "P1", "property": "effective masses", "method": {"name": "r²SCAN+rVV10 without spin–orbit coupling or phonons, as the bare bands' conductivity masses, averaged over each edge's carriers at 300 K", "program": "The DFT code and BoltzTraP2 26.3.1", "known_error": "In our tests against HSE06 with spin–orbit coupling, r²SCAN's mean masses were 8% off for the electrons of 12 semiconductors and 13% off for the holes of nine, which were mostly too light."}, "notes": ["A carrier's mass is the harmonic mean over directions.", "The distance to the next band is the least at one k-point, among the states within 0.1 eV of the edge.", "Spin–orbit coupling on its heavy atoms can change the masses markedly.", "Coordinates of k are in the reciprocal axes of the conventional cell."], "caution": "The crystal's structure or ground state is in some doubt; see the notes after the results.", "structure": {"cell": {"a": 7.582, "b": 7.162, "c": 6.578, "alpha": 93.26, "beta": 65.14, "gamma": 66.78}, "sites": [["Li", "1a", 0, 0, 0], ["Ag", "1a", 0.4192, 0.3843, 0.8397], ["Ag", "1a", 0.4053, 0.9368, 0.3038], ["I", "1a", 0.9909, 0.507, 0.5078], ["Br", "1a", 0.1859, 0.2301, 0.745], ["Br", "1a", 0.1911, 0.7218, 0.5732], ["Br", "1a", 0.3772, 0.7672, -0.0454], ["Br", "1a", 0.6077, 0.1512, 0.0647], ["Br", "1a", 0.8026, 0.7606, 0.2958], ["Br", "1a", 0.8329, 0.2433, 0.4406]], "relaxed_in": "r²SCAN+rVV10", "starting_structure": "a calculated one from the Alexandria database"}, "values": {"electron_mass_mₑ": 1.2, "electron_masses_by_direction_mₑ": {"along [1−11]": 0.47, "at 9° from [110]": 3.5, "at 16° from [1−1−1]": 16}, "electron_density_of_states_mass_mₑ": 5.8, "effective_density_of_conduction_states_at_300_K_per_cm3": 3.5e+20, "conduction_bottom_at": "near k = (0.47, 0.3, 0.41)", "distance_to_the_next_conduction_band_eV": 0.38, "hole_mass_mₑ": 1.3, "hole_masses_by_direction_mₑ": {"at 4° from [1−11]": 0.58, "at 6° from [110]": 2.2, "at 13° from [1−1−1]": 9.8}, "hole_density_of_states_mass_mₑ": 2.8, "effective_density_of_valence_states_at_300_K_per_cm3": 1.1e+20, "valence_top_at": "zone-boundary point k = (0.5, 0, 0)", "distance_to_the_next_valence_band_eV": 0.36}, "ground_state": {"method": "r²SCAN+rVV10", "program": "dft", "energy_above_hull_meV_per_atom": 66, "magnetic_order": "none"}, "notes_on_the_results": {"notes": ["The remaining notes are on the crystal's structure and ground state.", "The crystal's relaxation moved far from the starting structure.", "At its size, the gap in r²SCAN+rVV10 is typically 20 to 40% too narrow, by our tests, and can be under half the real one."]}, "run_times": {"this_property": ["r²SCAN+rVV10 single point with band energies, 6 runs (10 atoms, 100 k-points): from 13 s (bands at 2 k-points) to 1.8 min (bands at 289 k-points) on 16 vCPUs, summing to 4.6 min.", "BoltzTraP2, band interpolation and Boltzmann transport (10 atoms, 4 bands, 623 irreducible k-points): 11 s on 4 vCPUs (AMD EPYC).", "Together these used 74 vCPU-minutes."]}}